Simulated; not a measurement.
{"series": "O going under Ti₅Si₃(0001)", "what_changes": "the coverage", "about": "These values are gathered from the members' own records, and the series may have further members that aren't given here. A pair of members is compared in the methods that have both. The methods disagree on it if two put it in opposite orders, each by more than any stated margin, and it's otherwise too close to tell if one is within that margin. Signs are counted likewise. A percentage is null where the mean size is within the margin. Agreement between methods doesn't show that they're right.", "quantities": [{"quantity": "the shallow state's energy over that on the face, in eV", "methods_and_checks": ["Plane-wave PAW DFT in VASP 6.6.1, with its usual datasets at 450 eV. rev-vdW-DF2 made the structures, from the proposals of the learned potential PET-MAD. RPBE, BEEF-vdW and r²SCAN+rVV10 are single points on those, with all lengths scaled to each one's own lattice. The face is an ideal one, in a small cell with no other defect, and energies are electronic unless they say otherwise. The shallow zone is the first 2 to 3 Å under the face, and the deep one the next as many. The values are for one atom going under, while any others stay on the face. Our check against measurements, mostly quoted ones, had only lone atoms in pure metals, with no halogen and only two on a lattice site. It added the interstitials' zero-point energies. For the deepest H's energy against the enthalpy of solution in the bulk, in 14 cases (H), rev-vdW-DF2 was off by a mean 0.11 eV (24% of their mean size), and by 21% in the changes between them, which met our mark. The first figure is 42% in RPBE, 52% in BEEF-vdW and 23% in r²SCAN+rVV10. For the face's state against the deepest, beside the enthalpy of segregation, in 15 cases (C, S, Si and H), rev-vdW-DF2 was off by a mean 0.29 eV (23% of their mean size), and by 56% in the changes between them, which missed our mark. The first figure is 25% in RPBE, 25% in BEEF-vdW and 30% in r²SCAN+rVV10. Those on a lattice site were off by 0.70 eV (50%) and 0.75 eV (79%), against measurements that we had marked beforehand as weak. For the barriers against measured ones, most of which are of diffusion in the bulk and were set beside the inner hop's, in 15 cases (C, H, N and O), rev-vdW-DF2 was off by a mean 0.24 eV (18% of their mean size), and by 34% in the changes between them, which missed our mark. The first figure is 17% in RPBE, 19% in BEEF-vdW and 19% in r²SCAN+rVV10."], "members": [{"member": "2.1 on each nm²", "rev-vdW-DF2": -0.38, "RPBE": 0.05, "BEEF-vdW": -0.17, "r²SCAN+rVV10": -0.33}, {"member": "4.2 on each nm²", "note": "The deep state may be a magnet, as its test with spin gave no usable energy.", "rev-vdW-DF2": -1.5, "RPBE": -1.05, "BEEF-vdW": -1.28, "r²SCAN+rVV10": -1.53}, {"member": "10.4 on each nm²", "note": "The state on the face isn't the lowest that was found. A structure with one of the layer's guests under the face lies 1.90 eV lower, in rev-vdW-DF2 on the structures' mesh, and such structures weren't sought for themselves.", "rev-vdW-DF2": -1.88, "RPBE": -1.44, "BEEF-vdW": -1.66, "r²SCAN+rVV10": -1.85}], "agreement": {"margin": 0.05, "all methods": {"on_each_member's_sign": {"agree": 2, "disagree": 0, "too_close_to_tell": 1}, "on_each_pair's_order": {"agree": 3, "disagree": 0}}, "RPBE against rev-vdW-DF2": {"on_each_member's_sign": {"agree": 2, "disagree": 0, "too_close_to_tell": 1}, "on_each_pair's_order": {"agree": 3, "disagree": 0}, "mean_difference": 0.44, "mean_absolute_difference_as_percent_of_the_mean_size": 35.1, "mean_absolute_difference_in_changes_between_members_as_percent_of_their_mean_size": 1.3}, "BEEF-vdW against rev-vdW-DF2": {"on_each_member's_sign": {"agree": 3, "disagree": 0}, "on_each_pair's_order": {"agree": 3, "disagree": 0}, "mean_difference": 0.217, "mean_absolute_difference_as_percent_of_the_mean_size": 17.3, "mean_absolute_difference_in_changes_between_members_as_percent_of_their_mean_size": 0.7}, "r²SCAN+rVV10 against rev-vdW-DF2": {"on_each_member's_sign": {"agree": 3, "disagree": 0}, "on_each_pair's_order": {"agree": 3, "disagree": 0}, "mean_difference": 0.0167, "mean_absolute_difference_as_percent_of_the_mean_size": 2.9, "mean_absolute_difference_in_changes_between_members_as_percent_of_their_mean_size": 5.3}}}, {"quantity": "the deep state's energy over that on the face, in eV", "methods_and_checks": ["Plane-wave PAW DFT in VASP 6.6.1, with its usual datasets at 450 eV. rev-vdW-DF2 made the structures, from the proposals of the learned potential PET-MAD. RPBE, BEEF-vdW and r²SCAN+rVV10 are single points on those, with all lengths scaled to each one's own lattice. The face is an ideal one, in a small cell with no other defect, and energies are electronic unless they say otherwise. The shallow zone is the first 2 to 3 Å under the face, and the deep one the next as many. The values are for one atom going under, while any others stay on the face. Our check against measurements, mostly quoted ones, had only lone atoms in pure metals, with no halogen and only two on a lattice site. It added the interstitials' zero-point energies. For the deepest H's energy against the enthalpy of solution in the bulk, in 14 cases (H), rev-vdW-DF2 was off by a mean 0.11 eV (24% of their mean size), and by 21% in the changes between them, which met our mark. The first figure is 42% in RPBE, 52% in BEEF-vdW and 23% in r²SCAN+rVV10. For the face's state against the deepest, beside the enthalpy of segregation, in 15 cases (C, S, Si and H), rev-vdW-DF2 was off by a mean 0.29 eV (23% of their mean size), and by 56% in the changes between them, which missed our mark. The first figure is 25% in RPBE, 25% in BEEF-vdW and 30% in r²SCAN+rVV10. Those on a lattice site were off by 0.70 eV (50%) and 0.75 eV (79%), against measurements that we had marked beforehand as weak. For the barriers against measured ones, most of which are of diffusion in the bulk and were set beside the inner hop's, in 15 cases (C, H, N and O), rev-vdW-DF2 was off by a mean 0.24 eV (18% of their mean size), and by 34% in the changes between them, which missed our mark. The first figure is 17% in RPBE, 19% in BEEF-vdW and 19% in r²SCAN+rVV10."], "members": [{"member": "2.1 on each nm²", "rev-vdW-DF2": -0.42, "RPBE": 0.0, "BEEF-vdW": -0.23, "r²SCAN+rVV10": -0.38}, {"member": "4.2 on each nm²", "note": "The deep state may be a magnet, as its test with spin gave no usable energy.", "rev-vdW-DF2": -2.38, "RPBE": -1.88, "BEEF-vdW": -2.14, "r²SCAN+rVV10": -2.41}, {"member": "10.4 on each nm²", "note": "The state on the face isn't the lowest that was found. A structure with one of the layer's guests under the face lies 1.90 eV lower, in rev-vdW-DF2 on the structures' mesh, and such structures weren't sought for themselves.", "rev-vdW-DF2": -2.3, "RPBE": -1.84, "BEEF-vdW": -2.07, "r²SCAN+rVV10": -2.26}], "agreement": {"margin": 0.05, "all methods": {"on_each_member's_sign": {"agree": 2, "disagree": 0, "too_close_to_tell": 1}, "on_each_pair's_order": {"agree": 2, "disagree": 0, "too_close_to_tell": 1}}, "RPBE against rev-vdW-DF2": {"on_each_member's_sign": {"agree": 2, "disagree": 0, "too_close_to_tell": 1}, "on_each_pair's_order": {"agree": 2, "disagree": 0, "too_close_to_tell": 1}, "mean_difference": 0.46, "mean_absolute_difference_as_percent_of_the_mean_size": 27.1, "mean_absolute_difference_in_changes_between_members_as_percent_of_their_mean_size": 4.1}, "BEEF-vdW against rev-vdW-DF2": {"on_each_member's_sign": {"agree": 3, "disagree": 0}, "on_each_pair's_order": {"agree": 3, "disagree": 0}, "mean_difference": 0.22, "mean_absolute_difference_as_percent_of_the_mean_size": 12.9, "mean_absolute_difference_in_changes_between_members_as_percent_of_their_mean_size": 2.6}, "r²SCAN+rVV10 against rev-vdW-DF2": {"on_each_member's_sign": {"agree": 3, "disagree": 0}, "on_each_pair's_order": {"agree": 3, "disagree": 0}, "mean_difference": 0.0167, "mean_absolute_difference_as_percent_of_the_mean_size": 2.2, "mean_absolute_difference_in_changes_between_members_as_percent_of_their_mean_size": 3.6}}}, {"quantity": "the barrier from the face to the shallow state, in eV", "methods_and_checks": ["Plane-wave PAW DFT in VASP 6.6.1, with its usual datasets at 450 eV. rev-vdW-DF2 made the structures, from the proposals of the learned potential PET-MAD. RPBE, BEEF-vdW and r²SCAN+rVV10 are single points on those, with all lengths scaled to each one's own lattice. The face is an ideal one, in a small cell with no other defect, and energies are electronic unless they say otherwise. The shallow zone is the first 2 to 3 Å under the face, and the deep one the next as many. The values are for one atom going under, while any others stay on the face. Our check against measurements, mostly quoted ones, had only lone atoms in pure metals, with no halogen and only two on a lattice site. It added the interstitials' zero-point energies. For the deepest H's energy against the enthalpy of solution in the bulk, in 14 cases (H), rev-vdW-DF2 was off by a mean 0.11 eV (24% of their mean size), and by 21% in the changes between them, which met our mark. The first figure is 42% in RPBE, 52% in BEEF-vdW and 23% in r²SCAN+rVV10. For the face's state against the deepest, beside the enthalpy of segregation, in 15 cases (C, S, Si and H), rev-vdW-DF2 was off by a mean 0.29 eV (23% of their mean size), and by 56% in the changes between them, which missed our mark. The first figure is 25% in RPBE, 25% in BEEF-vdW and 30% in r²SCAN+rVV10. Those on a lattice site were off by 0.70 eV (50%) and 0.75 eV (79%), against measurements that we had marked beforehand as weak. For the barriers against measured ones, most of which are of diffusion in the bulk and were set beside the inner hop's, in 15 cases (C, H, N and O), rev-vdW-DF2 was off by a mean 0.24 eV (18% of their mean size), and by 34% in the changes between them, which missed our mark. The first figure is 17% in RPBE, 19% in BEEF-vdW and 19% in r²SCAN+rVV10."], "members": [{"member": "2.1 on each nm²", "rev-vdW-DF2": 1.13, "RPBE": 1.26, "BEEF-vdW": 1.24, "r²SCAN+rVV10": 1.28}, {"member": "4.2 on each nm²", "note": "The deep state may be a magnet, as its test with spin gave no usable energy.", "rev-vdW-DF2": 1.2, "RPBE": 1.21, "BEEF-vdW": 1.24, "r²SCAN+rVV10": 1.3}, {"member": "10.4 on each nm²", "note": "The state on the face isn't the lowest that was found. A structure with one of the layer's guests under the face lies 1.90 eV lower, in rev-vdW-DF2 on the structures' mesh, and such structures weren't sought for themselves.", "rev-vdW-DF2": 0.75, "RPBE": 0.64, "BEEF-vdW": 0.7, "r²SCAN+rVV10": 0.75}], "agreement": {"margin": 0.05, "all methods": {"on_each_member's_sign": {"agree": 3, "disagree": 0}, "on_each_pair's_order": {"agree": 2, "disagree": 0, "too_close_to_tell": 1}}, "RPBE against rev-vdW-DF2": {"on_each_member's_sign": {"agree": 3, "disagree": 0}, "on_each_pair's_order": {"agree": 2, "disagree": 0, "too_close_to_tell": 1}, "mean_difference": 0.01, "mean_absolute_difference_as_percent_of_the_mean_size": 8.1, "mean_absolute_difference_in_changes_between_members_as_percent_of_their_mean_size": 53.3}, "BEEF-vdW against rev-vdW-DF2": {"on_each_member's_sign": {"agree": 3, "disagree": 0}, "on_each_pair's_order": {"agree": 2, "disagree": 0, "too_close_to_tell": 1}, "mean_difference": 0.0333, "mean_absolute_difference_as_percent_of_the_mean_size": 6.5, "mean_absolute_difference_in_changes_between_members_as_percent_of_their_mean_size": 35.6}, "r²SCAN+rVV10 against rev-vdW-DF2": {"on_each_member's_sign": {"agree": 3, "disagree": 0}, "on_each_pair's_order": {"agree": 2, "disagree": 0, "too_close_to_tell": 1}, "mean_difference": 0.0833, "mean_absolute_difference_as_percent_of_the_mean_size": 8.1, "mean_absolute_difference_in_changes_between_members_as_percent_of_their_mean_size": 33.3}}}, {"quantity": "the barrier from the shallow state to the deep state, in eV", "methods_and_checks": ["Plane-wave PAW DFT in VASP 6.6.1, with its usual datasets at 450 eV. rev-vdW-DF2 made the structures, from the proposals of the learned potential PET-MAD. RPBE, BEEF-vdW and r²SCAN+rVV10 are single points on those, with all lengths scaled to each one's own lattice. The face is an ideal one, in a small cell with no other defect, and energies are electronic unless they say otherwise. The shallow zone is the first 2 to 3 Å under the face, and the deep one the next as many. The values are for one atom going under, while any others stay on the face. Our check against measurements, mostly quoted ones, had only lone atoms in pure metals, with no halogen and only two on a lattice site. It added the interstitials' zero-point energies. For the deepest H's energy against the enthalpy of solution in the bulk, in 14 cases (H), rev-vdW-DF2 was off by a mean 0.11 eV (24% of their mean size), and by 21% in the changes between them, which met our mark. The first figure is 42% in RPBE, 52% in BEEF-vdW and 23% in r²SCAN+rVV10. For the face's state against the deepest, beside the enthalpy of segregation, in 15 cases (C, S, Si and H), rev-vdW-DF2 was off by a mean 0.29 eV (23% of their mean size), and by 56% in the changes between them, which missed our mark. The first figure is 25% in RPBE, 25% in BEEF-vdW and 30% in r²SCAN+rVV10. Those on a lattice site were off by 0.70 eV (50%) and 0.75 eV (79%), against measurements that we had marked beforehand as weak. For the barriers against measured ones, most of which are of diffusion in the bulk and were set beside the inner hop's, in 15 cases (C, H, N and O), rev-vdW-DF2 was off by a mean 0.24 eV (18% of their mean size), and by 34% in the changes between them, which missed our mark. The first figure is 17% in RPBE, 19% in BEEF-vdW and 19% in r²SCAN+rVV10."], "members": [{"member": "2.1 on each nm²", "rev-vdW-DF2": 2.64, "RPBE": 2.41, "BEEF-vdW": 2.59, "r²SCAN+rVV10": 2.78}, {"member": "4.2 on each nm²", "note": "The deep state may be a magnet, as its test with spin gave no usable energy.", "rev-vdW-DF2": 2.13, "RPBE": 1.87, "BEEF-vdW": 2.04, "r²SCAN+rVV10": 2.29}, {"member": "10.4 on each nm²", "note": "The state on the face isn't the lowest that was found. A structure with one of the layer's guests under the face lies 1.90 eV lower, in rev-vdW-DF2 on the structures' mesh, and such structures weren't sought for themselves.", "rev-vdW-DF2": 2.27, "RPBE": 2.07, "BEEF-vdW": 2.25, "r²SCAN+rVV10": 2.46}], "agreement": {"margin": 0.05, "all methods": {"on_each_member's_sign": {"agree": 3, "disagree": 0}, "on_each_pair's_order": {"agree": 3, "disagree": 0}}, "RPBE against rev-vdW-DF2": {"on_each_member's_sign": {"agree": 3, "disagree": 0}, "on_each_pair's_order": {"agree": 3, "disagree": 0}, "mean_difference": -0.23, "mean_absolute_difference_as_percent_of_the_mean_size": 9.8, "mean_absolute_difference_in_changes_between_members_as_percent_of_their_mean_size": 11.8}, "BEEF-vdW against rev-vdW-DF2": {"on_each_member's_sign": {"agree": 3, "disagree": 0}, "on_each_pair's_order": {"agree": 3, "disagree": 0}, "mean_difference": -0.0533, "mean_absolute_difference_as_percent_of_the_mean_size": 2.3, "mean_absolute_difference_in_changes_between_members_as_percent_of_their_mean_size": 13.7}, "r²SCAN+rVV10 against rev-vdW-DF2": {"on_each_member's_sign": {"agree": 3, "disagree": 0}, "on_each_pair's_order": {"agree": 3, "disagree": 0}, "mean_difference": 0.163, "mean_absolute_difference_as_percent_of_the_mean_size": 7.0, "mean_absolute_difference_in_changes_between_members_as_percent_of_their_mean_size": 9.8}}}]}